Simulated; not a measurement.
{"formula": "Ca2BiF", "space_group": "P2_1/c", "property": "Seebeck coefficient against doping and temperature", "of": {"carriers": "electrons"}, "method": {"name": "Boltzmann equation at a constant relaxation time, on r²SCAN's bands with spin–orbit coupling and without rVV10", "program": "The DFT code and BoltzTraP2 26.3.1", "known_error": "In our only tests with gaps over 1 eV in r²SCAN, on three oxides and TiCoSb, whose gaps reach 2.2 eV, it fell short of all 14 measured coefficients, typically by a third. Our checks add no k-points between the lines that a note describes, so a value can occasionally be off by several times what they show, above all where many bands cross near an edge, as in a supercell."}, "notes": ["Each mass is that of one parabolic band with as many electrons and the same conductivity or Seebeck coefficient. Those are of the electrons alone, and count the undoped crystal's own among them.", "The values without an axis are for grains of all orientations side by side. In so low a symmetry the axes are the conductivity's principal ones, which are found anew at each doping and temperature.", "While one sign of carrier conducts, the coefficient depends on how the relaxation time changes with energy, and not on its length. The second set of values has scattering in proportion to the density of states, which in doped crystals missed measurements by more, nearly always falling short, and sometimes had the wrong sign.", "The highest power factor is sought among the dopings of 10¹⁷ to 10²¹ per cm³ that give the coefficient the carriers' own sign, and leave the Fermi level within 0.5 eV of the gap.", "Doping only moves the Fermi level in the static crystal's bands, which is crude at 10²¹ per cm³. Phonon drag and polarons are left out, and whether the crystal can be so doped or so heated isn't calculated.", "The remaining notes are on the crystal's structure and ground state.", "Without spin–orbit coupling, the gap in r²SCAN+rVV10 of a compound of Pb, Bi or Po can be far wider than the real one, as it is in PbTe and Bi₂Te₃.", "With spin–orbit coupling a gap in r²SCAN+rVV10 is usually too narrow, so it needn't be nearer the real one than the gap without."], "caution": "Some of these results are doubtful; see the notes after them.", "values": {"net_doping_per_cm3": [1e+18, 1e+19, 1e+20, 1e+21], "seebeck_coefficient_microvolt_per_K": {"300 K": [-466, -274, -121, -58], "600 K": [-594, -397, -218, -107], "900 K": [-645, -482, -293, -144]}, "seebeck_coefficient_with_scattering_by_density_of_states_microvolt_per_K": {"300 K": [-391, -199, -53, 23], "600 K": [-498, -302, -122, null], "900 K": [-510, -373, -184, -37]}, "seebeck_coefficient_by_axis_microvolt_per_K": {"best conducting": {"300 K": [-462, -270, -114, null], "600 K": [-595, -398, null, null], "900 K": [null, null, null, null]}, "second": {"300 K": [-468, -276, -121, -41], "600 K": [-578, -382, -200, -86], "900 K": [-621, -460, -270, -124]}, "third": {"300 K": [-501, -316, -203, null], "600 K": [-703, -507, -320, null], "900 K": [null, null, null, null]}}, "conductivity_over_relaxation_time_1e18_per_ohm_m_s": {"300 K": [0.056, 0.54, 4.6, null], "600 K": [0.041, 0.41, 3.7, null], "900 K": [null, null, null, null]}, "conductivity_over_relaxation_time_by_axis_1e18_per_ohm_m_s": {"best conducting": {"300 K": [0.084, 0.82, 6.7, null], "600 K": [0.058, 0.58, null, null], "900 K": [null, null, null, null]}, "second": {"300 K": [0.078, 0.76, 6.4, 30], "600 K": [0.058, 0.57, 5.1, 28], "900 K": [0.041, 0.39, 3.7, 24]}, "third": {"300 K": [0.0055, 0.054, 0.58, null], "600 K": [0.0077, 0.078, 0.85, null], "900 K": [null, null, null, null]}}, "undoped_seebeck_coefficient_microvolt_per_K": {"600 K": null, "900 K": null}, "undoped_seebeck_coefficient_with_scattering_by_density_of_states_microvolt_per_K": {"600 K": 376, "900 K": 335}, "undoped_seebeck_coefficient_by_axis_microvolt_per_K": {"best conducting": {"600 K": null, "900 K": null}, "second": {"600 K": 112, "900 K": 149}, "third": {"600 K": -870, "900 K": -774}}, "undoped_conductivity_over_relaxation_time_1e18_per_ohm_m_s": {"600 K": 0.00016, "900 K": 0.0094}, "undoped_conductivity_over_relaxation_time_by_axis_1e18_per_ohm_m_s": {"best conducting": {"600 K": 0.00024, "900 K": 0.014}, "second": {"600 K": 0.00021, "900 K": 0.012}, "third": {"600 K": 1.5e-05, "900 K": 0.0013}}, "undoped_carriers_of_each_sign_per_cm3": {"600 K": 1600000000000000.0, "900 K": 1.2e+17}, "fermi_level_above_the_conduction_band_bottom_eV": {"300 K": [-0.07, -0.01, 0.08, 0.26], "600 K": [-0.22, -0.1, 0.04, 0.23], "900 K": [-0.4, -0.22, -0.04, 0.19]}, "conductivity_mass_in_electron_masses": {"300 K": [0.51, 0.52, 0.62, null], "600 K": [0.68, 0.69, 0.76, null], "900 K": [null, null, null, null]}, "seebeck_mass_in_electron_masses": {"300 K": [0.81, 0.82, 0.98, 2.0], "600 K": [1.1, 1.1, 1.2, 1.9], "900 K": [1.4, 1.4, 1.5, 1.9]}, "highest_power_factor_over_relaxation_time_1e10_W_per_m_K2_s": {"300 K": null, "600 K": null, "900 K": null}, "doping_at_that_power_factor_per_cm3": {"300 K": null, "600 K": null, "900 K": null}, "seebeck_coefficient_at_that_power_factor_microvolt_per_K": {"300 K": null, "600 K": null, "900 K": null}, "with_a_coefficient_of_at_least_100_microvolt_per_K": {"highest_power_factor_over_relaxation_time_1e10_W_per_m_K2_s": {"300 K": null}, "doping_at_that_power_factor_per_cm3": {"300 K": null}, "seebeck_coefficient_at_that_power_factor_microvolt_per_K": {"300 K": null}}, "gap_of_these_bands_eV": 1.08}, "structure": {"cell": {"a": 9.001, "b": 6.67, "c": 7.064, "beta": 101.91}, "sites": [["Ca", "4e", 0.0428, 0.2398, 0.3807], ["Ca", "4e", 0.3574, 0.5064, 0.2185], ["Bi", "4e", 0.2821, 0.5113, 0.688], ["F", "4e", 0.0993, 0.0449, 0.6561]], "relaxed_in": "r²SCAN+rVV10", "starting_structure": "a calculated one from the Alexandria database"}, "ground_state": {"method": "r²SCAN+rVV10", "program": "dft", "energy_above_hull_meV_per_atom": 18, "magnetic_order": "none"}, "notes_on_the_results": {"notes": ["The undoped crystal's own electrons and holes change the coefficient by 10 μV/K or more up to 10¹⁸ per cm³ at 900 K, and the second set's often at heavier doping and lower temperature too. Those values hang on the gap, and on giving electrons and holes the same relaxation time. r²SCAN usually makes a gap too narrow.", "The bands have a gap of 1.08 eV, against a gap of 1.50 eV without spin–orbit coupling.", "Within 0.3 eV of their bottom, the conduction bands have minima at the zone-boundary point k = (0.5, 0, 0) (one valley), at Γ (one valley, 0.10 eV higher) and at a point near k = (0.52, 0.5, −0.37) (2 valleys, 0.30 eV higher). Here k is in the reciprocal axes of the conventional cell. Valleys with a barrier of under 15 meV between them count as one. Where two bands cross, the interpolation can make the crossing look like a valley.", "The sums count the calculated bands' states within 1.2 eV of the band edges, with BoltzTraP2's limit on the Fermi function's argument (fd._FD_XMAX) set to 60. For the second set, our script finds the mean squared velocity at each energy in bins of 0.005 meV, on up to eight randomly shifted k-meshes.", "BoltzTraP2 interpolated the bands from 1,846 k-points that symmetry leaves distinct, and misses further points near the edges by about 1 meV. The crystal's lattice planes lie up to 8.8 Å apart, so each k-point near a band edge was put on a line of 16 across the zone, at right angles to those planes. As a check, the sums were repeated with lines of half as many, and with a Fourier series that is smoother from one line to the next, each time with other random shifts. That changes the given tables of Seebeck coefficients and conductivities by 5% or less, with a coefficient's size taken as at least 86 μV/K and at most 500. Any that it changes by over 5%, or doesn't give, is null, as is an axis's coefficient wherever its conductivity is. So is any mass or power factor that rests on one, or itself changes by over 10%, or whose best doping isn't settled.", "The undoped values hang on the gap, and the coefficient above all on the assumption that electrons and holes have the same relaxation time. At 600 K they hold only for a perfect crystal, since a real one's defects can outnumber so few carriers. At 300 K so few carriers cross the gap that they aren't given."]}, "run_times": {"this_property": ["r²SCAN single point (16 atoms, 24 k-points): 14 s on 4 vCPUs (AMD EPYC).", "r²SCAN single point (16 atoms, 90 k-points): 11 s on 16 vCPUs (AMD EPYC).", "r²SCAN single point with band energies (16 atoms, 24 k-points, bands at 74 k-points): 17 s on 16 vCPUs (AMD EPYC).", "r²SCAN single point with band energies, 2 runs (16 atoms, 24 k-points): 17 s (bands at 10 k-points) and 24 s (bands at 22 k-points) on 4 vCPUs (AMD EPYC).", "r²SCAN+SOC single point with band energies, 4 runs (16 atoms, 24 k-points): from 8 s (bands at 5 k-points) to 3.4 min (bands at 117 k-points) on 16 vCPUs, summing to 5.1 min.", "r²SCAN+SOC single point with band energies, 8 runs (16 atoms, 24 k-points, bands at 200 k-points): 1.8 to 6.0 min each on 16 vCPUs (Intel Xeon), summing to 32 min.", "BoltzTraP2, band interpolation and Boltzmann transport, 3 runs (16 atoms, 12 bands): from 39 s to 73 s (both of those: 1,846 irreducible k-points) on 4 vCPUs (AMD EPYC), summing to 2.6 min.", "BoltzTraP2, band interpolation and search for valleys (16 atoms, 12 bands, 252 irreducible k-points): 10 s on 4 vCPUs (Intel Xeon).", "Together these used 10 vCPU-hours."]}}